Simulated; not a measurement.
{"formula": "BaSrGe4", "space_group": "Immm", "property": "orbital make-up of the electronic states", "method": {"name": "r²SCAN, with Löwdin's projections of the states", "program": "our DFT code", "known_error": "In our tests on 61 crystals, our DFT code and VASP agreed within 0.05 eV on a centre and 1 point on a share nine times in ten, but another choice of orbitals often changes a share by 10 to 60% of itself, and typically moves a centre by 0.1 eV, or by 0.3 for an early metal's d and 0.7 for a metal's p."}, "notes": ["Our DFT code projects the states on free atoms' orbitals, made orthogonal by Löwdin's method, and our own script averages over energy, so counts and shares are approximate.", "A shell's centre is the mean energy of the middle 80% of its filled states, over all its element's atoms, and its marks are the means around their 10% and 90% points. Its count includes its share of the bonds, so a formally empty shell has one too.", "Energies are from the Fermi level, and states are counted down to −17 eV. A shell may have gaps between its marks, so its centre is a mean and needn't be a level. Weight in a distant band can pull a mark far out, and the centre too.", "Densities of states are of both spins, and are converged to about 5%, except beside narrow peaks and in dips. Those at the Fermi level are averaged over about 0.1 eV, so beside a steep edge they take in its tail.", "The rest of the states lies in shells that aren't named, such as most elements' outer s, or in no orbital, as between the atoms. Most metals' empty p shells aren't projected on, so their neighbours' counts and shares take in part of that weight.", "The empty d shells of Ba and Sr are projected on for the shares, and not for the counts.", "The d shells of Ba and Sr are wide enough to take in part of the neighbours' states, so their weight at the Fermi level can be too high.", "These states are calculated without spin–orbit coupling, which would split Ba 5p."], "structure": {"cell": {"a": 4.141, "b": 8.211, "c": 9.578}, "sites": [["Ba", "2a", 0, 0, 0], ["Sr", "2c", 0.5, 0.5, 0], ["Ge", "8l", 0, 0.3369, 0.2371]], "relaxed_in": "r²SCAN", "starting_structure": "a calculated one from the Alexandria database"}, "values": {"filled_shells": {"Ba 5p": {"electrons_per_atom": 6.0, "centre_eV": -13.71, "lower_mark_eV": -13.9, "upper_mark_eV": -12.9}, "Ge 4s": {"electrons_per_atom": 1.5, "centre_eV": -8.45, "lower_mark_eV": -10.9, "upper_mark_eV": -2.9}, "Ge 4p": {"electrons_per_atom": 3.1, "centre_eV": -2.88, "lower_mark_eV": -8.0, "upper_mark_eV": -0.6}}, "states_at_the_fermi_level_per_eV_per_atom": 0.4, "mean_states_per_eV_per_atom_in_ranges_from_the_fermi_level": {"−1.5 to 0 eV": 0.46, "−0.3 to 0 eV": 0.42, "0 to 0.3 eV": 0.35, "0 to 1.5 eV": 0.41}, "shares_at_the_fermi_level_percent": {"Ge 4p": 53, "Ba 5d": 18, "Ge 4s": 14, "Sr 4d": 11, "the rest": 4}, "states_at_the_fermi_level_per_eV_per_atom_of_its_element": {"Ba 5d": 0.44, "Sr 4d": 0.26, "Ge 4s": 0.081, "Ge 4p": 0.32}}, "ground_state": {"method": "r²SCAN", "program": "our DFT code", "energy_above_hull_meV_per_atom": 89, "magnetic_order": "none"}, "notes_on_the_results": {"notes": ["Within 1.5 eV of the Fermi level the density of states, per eV and atom and averaged over about 0.1 eV, is highest (0.60) at −0.60 eV. Within 1.5 eV of the Fermi level it is lowest (0.34) at +0.20 eV."]}, "run_times": {"this_property": ["Our DFT code, r²SCAN single point with density of states, 2 runs (6 atoms, 10×10×10 k-mesh, 18×18×18 k-mesh for the density of states): 37 to 43 s each on 16 vCPUs (AMD EPYC).", "Of these, the runs added for the analysis of the shells (methods run: r²SCAN) used 9.9 vCPU-minutes.", "Of these, the runs added for the analysis of the Fermi level (methods run: r²SCAN) used 11 vCPU-minutes.", "A calculation may also rest on runs that weren't added for it."]}}